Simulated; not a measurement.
{"formula": "Li8NpTe6", "space_group": "R-3", "property": "Mössbauer parameters", "of": {"nucleus": "237Np"}, "method": {"name": "r²SCAN+rVV10", "program": "dft", "known_error": "In our tests its isomer shifts missed 6 measured ones by 6 mm/s on average, of a range of 92."}, "notes": ["The parameters are for atoms at rest. They are calculated with harder PAW data than usual. Velocities are for the γ ray of 59.54 keV. The coupling is eQVzz, for the ground level's tabulated quadrupole moment Q of +3886 mb (Stone, IAEA, INDC(NDS)-0833, 2021).", "The isomer shift is against NpAl₂, from the density at the nucleus by a straight line that is fitted to the measured shifts of 6 sites. So few sites, of which only one is in a metal, make the known error itself unsure. The one of Np(VI) was missed by 16 mm/s when it was left out of the fit. We haven't compared this nucleus's calculated couplings with measured ones.", "Spin–orbit coupling is left out, which can move the gradients at and beside Np and Te. In our tests it moved some heavy elements' by next to nothing, and Bi's in Bi₂Se₃ by over half.", "The gradients are those of the magnetic state, whose order, uneven filling of the orbitals or slight distortion can give a site a gradient or an asymmetry that the structure's symmetry forbids.", "The remaining notes are on the crystal's structure and ground state.", "A partly filled 5f shell has several states in r²SCAN, and a calculation can end in one that is up to 0.1 eV per atom above the lowest, with another gap and another ranking of the magnetic orders.", "The ground state's moments on neptunium are the spins alone, without the orbital moments that spin–orbit coupling brings. The real moments on neptunium, and their order, may be quite different, or they may vanish.", "With moments on an open 5f shell, the gap in r²SCAN+rVV10 was typically one to two thirds of HSE06's in our tests, both without spin–orbit coupling, which may narrow them.", "With spin–orbit coupling a gap in r²SCAN+rVV10 is usually too narrow, so it needn't be nearer the real one than the gap without.", "r²SCAN+rVV10 can choose the wrong magnetic order, or give one to a crystal that really has none."], "caution": "The crystal's structure or ground state is in some doubt; see the notes after the results.", "values": {"sites": {"Np": {"isomer_shift_mm_per_s": 4, "quadrupole_coupling_mm_per_s": null}}}, "structure": {"cell": {"a": 7.734, "c": 21.604}, "sites": [["Li", "6c", 0, 0, 0.3343], ["Li", "18f", 0.0043, 0.3277, 0.2096], ["Np", "3a", 0, 0, 0], ["Te", "18f", 0.0041, 0.3288, 0.0794]], "relaxed_in": "r²SCAN+rVV10", "starting_structure": "a calculated one from the Alexandria database"}, "ground_state": {"method": "r²SCAN+rVV10", "program": "dft", "energy_above_hull_meV_per_atom": 43, "magnetic_order": "antiferromagnetic"}, "notes_on_the_results": {"notes": ["At Np the calculation gives a quadrupole coupling eQVzz of +1.91 mm/s, from Vzz = +0.97 along c and η = 0.13, with Vzz in 10²¹ V/m².", "No quadrupole coupling is given as a value, since the f shell may be partly filled, and this calculation can't be relied on for which of its orbitals are filled.", "No hyperfine field is given, since at Np it usually comes mostly from the 5f electrons' orbital moment, which needs spin–orbit coupling.", "The remaining notes are on the crystal's structure and ground state.", "The ground state's band edges weren't searched for again with spin–orbit coupling, so its gap with that may be too wide."]}, "run_times": {"this_property": ["r²SCAN+rVV10 single point with electric field gradients, with its SCF unconverged (30 atoms, 64 k-points, spin-polarised, 800 eV cutoff): 93 min on 16 vCPUs (Intel Xeon).", "r²SCAN+rVV10 single point with electric field gradients (30 atoms, 64 k-points, spin-polarised, 800 eV cutoff): 37 min on 32 vCPUs (Intel Xeon).", "Together these used 45 vCPU-hours."]}}